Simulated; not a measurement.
{"formula": "PrIrP", "space_group": "I4_1md", "property": "Mössbauer parameters", "of": {"nucleus": "193Ir"}, "method": {"name": "r²SCAN", "program": "our DFT code", "known_error": "These runs use's own PAW data, which differ from the ground state's."}, "notes": ["Spin–orbit coupling is left out, which can move the gradients at and beside Ir. In our tests it moved some heavy elements' by next to nothing, and Bi's in Bi₂Se₃ by over half.", "The remaining notes are on the crystal's structure and ground state.", "A real form can lie above another if it is made at high pressure or temperature. DFT can also misrank two forms, as r²SCAN puts rutile above anatase, and hcp Co above bcc.", "Pr is calculated as trivalent, with its 4f electrons held in the core, so their moment and levels are left out. Its PAW file is pslibrary's, regenerated with an added f projector that was set by agreement with VASP.", "The ground state's values with spin–orbit coupling are our DFT code's without it, plus the changes that VASP finds in r²SCAN, since our DFT code can't add it with our PAW files that hold 4f electrons in the core."], "caution": "The crystal's structure or ground state is in some doubt; see the notes after the results.", "values": {"sites": {"Ir": {"isomer_shift_mm_per_s": 0.59, "quadrupole_splitting_mm_per_s": 6.06, "Vzz_1e21_V_per_m2": 39.1, "asymmetry": 0.17, "Vzz_axis": "at right angles to c"}}}, "structure": {"cell": {"a": 4.136, "c": 14.181}, "sites": [["Pr", "4a", 0, 0, 0], ["Ir", "4a", 0, 0, 0.4114], ["P", "4a", 0, 0, 0.5792]], "relaxed_in": "r²SCAN", "starting_structure": "a calculated one from the Materials Project"}, "ground_state": {"method": "r²SCAN", "program": "our DFT code", "energy_above_hull_meV_per_atom": 58, "magnetic_order_without_4f_moments": "none"}, "notes_on_the_results": {"notes": ["The parameters are for atoms at rest. Velocities are for the γ ray of 73 keV. The splitting has the sign of eQVzz, for the ground level's tabulated quadrupole moment Q of +751 mb (Stone, IAEA, INDC(NDS)-0833, 2021).", "By Löwdin's projections in our DFT code, Ir's d orbitals hold 8.16 electrons, and dxy + dx²−y² − (dxz + dyz)/2 − dz² is −0.22, with z along the axis of Vzz. These counts move charge from anions to cations, so they compare only between sites with like neighbours, and to about 0.03 electron. A positive imbalance makes Vzz more positive, but uneven p orbitals, which aren't counted, often outweigh it.", "The isomer shift is against Ir metal, from the density at the nucleus by a straight line that is fitted to the measured shifts of 7 sites. So few sites make the known error itself unsure, and five of them are complex ions, which we calculated in salts of our own choice. Any hyperfine field from the 4f moments of Pr is left out.", "The remaining notes are on the crystal's structure and ground state.", "The crystal lies 58 meV per atom above another structure of this formula, one from Alexandria in space group P2_13."]}, "run_times": {"this_property": ["Our DFT code, r²SCAN single point with electric field gradients (6 atoms, 3,200 k-points): 52 s on 4 vCPUs (Intel Xeon).", "Our DFT code, r²SCAN single point with electric field gradients on a coarser k-mesh as a check (6 atoms, 1,728 k-points): 34 s on 4 vCPUs (Intel Xeon).", "Our DFT code, r²SCAN single point (6 atoms, 800 k-points): 15 s on 4 vCPUs (AMD EPYC).", "Together these used 6.7 vCPU-minutes."]}}